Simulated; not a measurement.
{"formula": "Rb2CrSe2", "space_group": "Ibam", "property": "magnetic ground state among collinear orders", "method": {"name": "r²SCAN+rVV10", "program": "dft", "known_error": "On insulators without a U in our tests, it told rightly whether a magnet has a net moment or is an antiferromagnet in 124 of 135, missed measured ordered moments by 0.4 μB on average, and gave an order to 9 of 22 that really have none. Its competing phases and elements may have used any of our builds. Put on one zero, their energies agreed within 0.13 meV per atom in nine of ten, but about one magnetic run in fifty ended in another state."}, "notes": ["The moments are spins alone, and a site's is that within a sphere whose radius is about 0.4 of its atom's shortest bond.", "Without a U, the gap in r²SCAN+rVV10 of a compound with moments on an open d shell can be several times too narrow."], "caution": "Some of these results are doubtful; see the notes after them.", "structure": {"cell": {"a": 6.938, "b": 14.091, "c": 6.567}, "sites": [["Rb", "8j", 0.1594, 0.3539, 0], ["Cr", "4a", 0, 0, 0.25], ["Se", "8j", 0.1621, 0.1101, 0]], "relaxed_in": "r²SCAN+rVV10", "starting_structure": "a calculated one from the Alexandria database"}, "values": {"magnetic_order": "antiferromagnetic", "kind_of_order_is_decided_in_this_method": true, "net_moment_μB_per_formula_unit": 0.0, "site_moments_μB": {"Cr": [3.34, -3.34]}, "list_of_orders": [{"order": "the ground state's order (spins opposed in all of the Cr–Cr pairs at 3.29 Å, none at 7.06 Å and all at 7.81 Å)", "energy_meV_per_magnetic_atom": -48}, {"order": "spins opposed in all of the Cr–Cr pairs at 3.29 Å, all at 7.06 Å and half at 7.81 Å", "energy_meV_per_magnetic_atom": -48}, {"order": "spins opposed in all of the Cr–Cr pairs at 3.29 Å, none at 7.06 Å and none at 7.81 Å", "energy_meV_per_magnetic_atom": -48}, {"order": "parallel spins", "energy_meV_per_magnetic_atom": 0}]}, "ground_state": {"method": "r²SCAN+rVV10", "program": "dft", "energy_above_hull_meV_per_atom": 35}, "notes_on_the_results": {"notes": ["By their coarse meshes of k-points, the list's energies can be several meV off.", "The crystal lies 35 meV per atom above another structure of this formula, one from our own calculations in space group Immm.", "Spins are opposed in all of the Cr–Cr pairs at 3.28 Å. The spins form alternating (011) layers, 3.0 Å apart.", "This is the lowest state found from eight collinear starts. The list's distances and energies, per Cr, are from rougher runs with fewer k-points, on the structure relaxed from parallel spins. With the two compared states relaxed and with the full k-points, this state lies 68 meV per Cr below parallel spins. The list leaves out further states, from +5.0 up. In the list, the state at 0 is a metal."]}}